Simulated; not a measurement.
{"material": "amorphous Co₅₆B₂₈Hf₁₀Ni₆", "nominal_atomic_percent": {"B": 28.0, "Co": 56.0, "Hf": 10.0, "Ni": 6.0}, "how_its_cells_were_made": "The learned potential PET-OMat-S 1.0 cooled 4 melts of about 100 atoms (starting temperature 3600 to 4000 K) at 99 to 110 K/ps, with its pressure corrected to DFT's, to 45% of their starting temperature, and then to 300 K in a few ps. VASP, in r²SCAN at one k-point, with collinear spin from a ferromagnetic start, then relaxed each glass's atoms and volume at 0 K. So fast a quench leaves more disorder than a real glass has, and the composition may really crystallise or unmix.", "cell": "Number 1 of 4. One cell's values scatter about the glass's.", "atoms_in_the_cell": {"B": 28, "Co": 56, "Hf": 10, "Ni": 6}, "structure": {"method": "A learned potential's quench, relaxed in r²SCAN by VASP.", "cubic_cell_side_angstrom": 10.049, "positions_angstrom": {"B": [[1.73, 5.69, 4.07], [4.77, 1.19, 3.14], [8.17, 8.1, 4.8], [0.02, 9.1, 9.71], [6.13, 1.64, 6.74], [2.95, 9.79, 4.25], [2.59, 8.55, 2.95], [3.01, 9.22, 8.32], [6.89, 0.07, 7.38], [10.04, 7.35, 1.23], [8.75, 9.31, 3.45], [1.72, 1.99, 9.06], [4.48, 4.41, 8.77], [9.83, 8.86, 4.98], [2.26, 5.81, 0.7], [9.07, 5.51, 7.16], [2.9, 1.63, 0.34], [6.03, 9.55, 9.11], [8.14, 6.37, 4.18], [2.68, 2.3, 5.72], [5.73, 6.66, 6.84], [8.22, 2.71, 8.84], [2.75, 5.95, 5.54], [8.89, 2.68, 5.77], [9.62, 0.37, 0.71], [1.99, 0.69, 5.48], [0.59, 1.81, 3.35], [5.28, 7.34, 3.74]], "Co": [[1.05, 1.67, 1.3], [7.07, 7.99, 3.09], [1.76, 7.66, 4.75], [5.69, 6.02, 9.13], [9.88, 1.23, 8.95], [0.75, 3.12, 4.92], [0.63, 5.64, 8.39], [6.57, 8.16, 7.88], [6.17, 8.35, 5.51], [1.64, 6.77, 2.35], [8.78, 2.88, 3.76], [4.12, 4.95, 1.09], [0.72, 1.79, 6.82], [8.2, 1.79, 0.57], [8.9, 3.73, 1.62], [9.91, 7.24, 6.23], [1.87, 0.04, 9.65], [4.52, 2.88, 6.66], [6.1, 5.83, 4.78], [4.95, 0.07, 7.38], [1.05, 9.81, 3.71], [5.8, 6.14, 2.1], [8.53, 4.68, 5.34], [2.2, 7.0, 7.17], [3.15, 0.23, 1.9], [9.64, 7.58, 3.36], [0.18, 3.34, 9.72], [4.29, 7.76, 8.09], [1.03, 9.04, 1.56], [8.11, 9.73, 9.12], [9.56, 0.86, 5.07], [4.33, 5.31, 6.86], [8.2, 6.29, 1.55], [2.87, 4.13, 4.97], [8.2, 1.51, 7.13], [6.78, 2.27, 2.64], [1.43, 7.55, 9.64], [2.63, 1.81, 3.72], [0.3, 5.47, 0.7], [4.64, 9.13, 3.54], [8.35, 9.09, 6.51], [7.37, 4.66, 3.17], [2.45, 3.67, 0.03], [4.24, 2.41, 1.54], [9.06, 0.91, 2.58], [3.16, 9.18, 6.21], [0.77, 5.28, 5.81], [4.29, 2.48, 9.04], [3.67, 6.16, 3.5], [4.25, 0.17, 9.67], [4.18, 7.3, 5.53], [9.45, 3.64, 7.44], [2.8, 1.17, 7.52], [3.17, 5.9, 9.05], [9.82, 5.25, 3.38], [8.66, 8.79, 1.36]], "Hf": [[6.22, 0.15, 1.42], [2.21, 3.92, 7.51], [6.35, 3.77, 0.57], [3.85, 7.8, 0.91], [8.72, 7.25, 8.96], [1.82, 3.94, 2.43], [0.74, 9.3, 7.33], [4.85, 3.71, 3.66], [6.97, 0.52, 4.57], [6.73, 4.22, 7.41]], "Ni": [[6.58, 7.89, 0.38], [6.45, 1.56, 8.88], [6.74, 2.95, 5.24], [7.68, 6.68, 6.35], [8.38, 4.77, 9.39], [4.45, 1.03, 5.19]]}}, "density": {"method": "The volume that VASP's r²SCAN gave after the learned potential's quench.", "known_error": "Against 31 measured amorphous metals it was 3% high on average, and its root-mean-square error in a change was 9%.", "g_per_cm3": 9.39}}